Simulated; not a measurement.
{"series": "BI*, on the clean faces of conductors", "what_changes": "the face", "about": "These values are gathered from the members' own records, and the series may have further members that aren't given here. A pair of members is compared in the methods that have both. The methods disagree on it if two put it in opposite orders, each by more than any stated margin, and it's otherwise too close to tell if one is within that margin. Signs are counted likewise. A percentage is null where the mean size is within the margin. Agreement between methods doesn't show that they're right.", "quantities": [{"quantity": "the energy of BH3(g) + HI(g) → BI* + 2 H2(g), in eV", "methods_and_checks": ["Plane-wave PAW DFT. rev-vdW-DF2 made the structures and vibrations, from starts that learned potentials proposed, and r²SCAN+rVV10, optB88-vdW and RPBE are single points on those structures. optB88-vdW is close kin to rev-vdW-DF2, so their agreement shows little, and RPBE has no dispersion, so it binds large fragments too weakly. A star marks what is adsorbed. Each fragment is alone in its cell on a clean face, where a film that grows is crowded and rough. Energies are electronic, with no zero-point energy unless they say so. Against 9 binding energies of H, O and small molecules on Ru, Rh and Ir, derived from measurements, the mean absolute error was 0.33 eV (29% of the mean size) in rev-vdW-DF2, 0.49 (43%) in r²SCAN+rVV10, 0.33 (29%) in optB88-vdW and 0.29 (25%) in RPBE. In rev-vdW-DF2, all of them were too strong. RPBE's error is mostly that of NH₃ and two alkanes, which it binds too weakly or not at all. In rev-vdW-DF2, 7 differences between them of over 0.2 eV (0.61 on average) were 25% off, and 100% had the right sign. So rev-vdW-DF2 missed our pass mark (0.2 eV and 25%, with differences under 50% off and 85% right in sign). Trends between faces are barely tested. No measured case had a halogen, a precursor or a large ligand, or was on Mo or a compound."], "members": [{"member": "Cu(111)", "rev-vdW-DF2": -1.16, "r²SCAN+rVV10": -1.3, "optB88-vdW": -1.09, "RPBE": -0.67}, {"member": "Mo(110)", "note": "In DFT 2 of its 3 starts didn't stay whole, and the lowest of those became B* + I*, so this minimum may be a high and short-lived one, whose energy is no guide to how strongly the face binds it.", "rev-vdW-DF2": -2.64, "r²SCAN+rVV10": -2.83, "optB88-vdW": -2.53, "RPBE": -2.02}, {"member": "Mo(321)", "note": "In DFT 2 of its 3 starts didn't stay whole, and the lowest of those became B* + I*, so this minimum may be a high and short-lived one, whose energy is no guide to how strongly the face binds it.", "rev-vdW-DF2": -2.5, "r²SCAN+rVV10": -2.67, "optB88-vdW": -2.37, "RPBE": -1.88}], "agreement": {"margin": 0.05, "all methods but RPBE": {"on_each_member's_sign": {"agree": 3, "disagree": 0}, "on_each_pair's_order": {"agree": 3, "disagree": 0}}, "all methods": {"on_each_member's_sign": {"agree": 3, "disagree": 0}, "on_each_pair's_order": {"agree": 3, "disagree": 0}}, "r²SCAN+rVV10 against rev-vdW-DF2": {"on_each_member's_sign": {"agree": 3, "disagree": 0}, "on_each_pair's_order": {"agree": 3, "disagree": 0}, "mean_difference": -0.167, "mean_absolute_difference_as_percent_of_the_mean_size": 7.9, "mean_absolute_difference_in_changes_between_members_as_percent_of_their_mean_size": 3.4}, "optB88-vdW against rev-vdW-DF2": {"on_each_member's_sign": {"agree": 3, "disagree": 0}, "on_each_pair's_order": {"agree": 3, "disagree": 0}, "mean_difference": 0.103, "mean_absolute_difference_as_percent_of_the_mean_size": 4.9, "mean_absolute_difference_in_changes_between_members_as_percent_of_their_mean_size": 4.1}, "RPBE against rev-vdW-DF2": {"on_each_member's_sign": {"agree": 3, "disagree": 0}, "on_each_pair's_order": {"agree": 3, "disagree": 0}, "mean_difference": 0.577, "mean_absolute_difference_as_percent_of_the_mean_size": 27.5, "mean_absolute_difference_in_changes_between_members_as_percent_of_their_mean_size": 8.8}}}]}